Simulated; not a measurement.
{"formula": "BaCuSi2", "space_group": "Pmmn", "property": "Bader charges", "method": {"name": "r²SCAN, with Bader's analysis of the density", "program": "our DFT code", "known_error": "In our tests on over 100 crystals, our DFT code's and VASP's mean charges of an element differed by 0.01 e in the median, and by about 0.3 e at most, in perchlorates, where our DFT code's match a calculation with all the electrons."}, "notes": ["A Bader charge is not an oxidation state: in a salt it's usually smaller, and in an alloy it also counts how the atoms share the space.", "Our own script averages the atoms' charges, and gives any maximum of the density on a bond between two like atoms of a non-metal or metalloid to those atoms.", "Electrons between the atoms, as in an electride, count as an atom's unless the density has a maximum there."], "structure": {"origin_choice": 2, "cell": {"a": 4.065, "b": 6.55, "c": 6.552}, "sites": [["Ba", "2a", 0.25, 0.25, 0.1238], ["Cu", "2b", 0.25, 0.75, 0.4203], ["Si", "4e", 0.25, 0.0598, 0.6365]], "relaxed_in": "r²SCAN", "starting_structure": "a calculated one from the Alexandria database"}, "values": {"mean_charges_e": {"Ba": 1.16, "Cu": -0.4, "Si": -0.38}, "mean_basin_volumes_Å3": {"Ba": 28.0, "Cu": 16.4, "Si": 21.4}}, "ground_state": {"method": "r²SCAN", "program": "our DFT code", "energy_above_hull_meV_per_atom": 70, "magnetic_order": "none"}, "run_times": {"this_property": ["Our DFT code, r²SCAN single point with Bader charges (8 atoms, 504 k-points): 14 s on 4 vCPUs (AMD EPYC)."]}}